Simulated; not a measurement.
{"formula": "PrZn2Al2", "space_group": "I4/mmm", "property": "shifts of the vibrations at Γ with pressure", "method": {"name": "harmonic modes at Γ, from force constants by perturbation theory in r²SCAN, in cells with 2% less and more volume, with the shape and atoms relaxed", "program": "Our DFT code, with our own scripts for the modes and their slopes", "known_error": "In our only test on a metal, Sb, the slope was nearly twice the measured one, while in 14 insulators without moments, half of 62 measured slopes, all under 10 cm⁻¹ per GPa, were met within 0.4."}, "notes": ["A Grüneisen parameter is −d ln ν/d ln V, and a slope is that times the frequency over the bulk modulus, both at zero pressure and 0 K.", "In our tests, two codes' Grüneisen parameters differed by up to 0.15 for lines above 170 cm⁻¹, and mostly by up to 0.4 for those from 90 to 150, and none under 90 was compared. For a line near 90 cm⁻¹ that pressure softens fast, they were −5.9 and −4.4.", "In our tests on 20 non-magnetic metals in r²SCAN, 1.5 times the k-points along each axis changed the highest line's Grüneisen parameter by 3% or less in 18, and by 10 and 14% in the other two.", "The k-points can move a metal's low modes far: in our tests a denser mesh raised one by half in one metal, and made a large imaginary one real in another.", "Our tests of these vibrations against measurement had no crystal with a partly filled 4f shell in the core.", "The remaining notes are on the crystal's structure and ground state.", "Pr is calculated as trivalent, with its 4f electrons held in the core, so their moment and levels are left out. Its PAW file is pslibrary's, regenerated with an added f projector that was set by agreement with VASP."], "caution": "Some of these results are doubtful; see the notes after them.", "structure": {"cell": {"a": 4.201, "c": 10.891}, "sites": [["Pr", "2a", 0, 0, 0], ["Zn", "4e", 0, 0, 0.3878], ["Al", "4d", 0, 0.5, 0.25]], "relaxed_in": "r²SCAN", "starting_structure": "a measured one from the Crystallography Open Database"}, "values": {"highest_mode_slope_cm-1_per_GPa": 6.3, "highest_mode_gruneisen_parameter": 1.9, "least_gruneisen_parameter_of_modes_from_50_cm-1": 1.43, "modes": [{"frequency_cm-1": 92, "symmetry": "A2u", "allowed_in": "infrared", "gruneisen_parameter": 2.4, "slope_cm-1_per_GPa": 2.6, "kinetic_energy_and_motion": "Pr 55%, Zn 42%"}, {"frequency_cm-1": 112, "symmetry": "Eg", "allowed_in": "Raman", "gruneisen_parameter": 1.6, "slope_cm-1_per_GPa": 2.1, "kinetic_energy_and_motion": "Zn 88%"}, {"frequency_cm-1": 134, "symmetry": "Eu", "allowed_in": "infrared", "gruneisen_parameter": 2.0, "slope_cm-1_per_GPa": 3.1, "kinetic_energy_and_motion": "Pr 57%, Zn 34%"}, {"frequency_cm-1": 224, "symmetry": "A1g", "allowed_in": "Raman", "gruneisen_parameter": 1.72, "slope_cm-1_per_GPa": 4.6, "kinetic_energy_and_motion": "Zn 100%"}, {"frequency_cm-1": 235, "symmetry": "Eu", "allowed_in": "infrared", "gruneisen_parameter": 1.6, "slope_cm-1_per_GPa": 4.5, "kinetic_energy_and_motion": "Al 74%, Zn 26%"}, {"frequency_cm-1": 250, "symmetry": "B1g", "allowed_in": "Raman", "gruneisen_parameter": 1.43, "slope_cm-1_per_GPa": 4.2, "kinetic_energy_and_motion": "Al 100%"}, {"frequency_cm-1": 259, "symmetry": "A2u", "allowed_in": "infrared", "gruneisen_parameter": 1.57, "slope_cm-1_per_GPa": 4.8, "kinetic_energy_and_motion": "Al 80%, Zn 18%"}, {"frequency_cm-1": 277, "symmetry": "Eg", "allowed_in": "Raman", "gruneisen_parameter": 1.9, "slope_cm-1_per_GPa": 6.3, "kinetic_energy_and_motion": "Al 88%"}], "bulk_modulus_GPa": 84, "percent_change_of_axes_for_1_percent_of_volume": {"a": 0.35, "c": 0.3}}, "ground_state": {"method": "r²SCAN", "program": "our DFT code", "energy_above_hull_meV_per_atom": 0, "magnetic_order_without_4f_moments": "none"}, "notes_on_the_results": {"notes": ["If it's really a metal, free electrons largely hide the infrared lines.", "A separate calculation of its harmonic spectrum, by frozen waves, found no imaginary mode at its own wavevectors."]}, "run_times": {"this_property": ["Our DFT code, r²SCAN relaxation in a fixed cell, 7 runs (5 atoms, 864 k-points): from 7 s (2 steps) to 19 s (3 steps) on 4 vCPUs, summing to 66 s.", "Our DFT code, r²SCAN DFPT Γ-point phonons with their ground state, 3 runs (5 atoms, 864 k-points): 86 s to 1.9 min each on 16 vCPUs (Intel Xeon), summing to 5.2 min.", "Together these used 87 vCPU-minutes."]}}